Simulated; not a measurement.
{"formula": "C7H10Al3FNO12P3", "space_group": "P-1", "property": "point defect", "of": {"defect": "H vacancy", "site": ["H", "2i", 0.0656, 0.425, 0.4084]}, "method": {"name": "r²SCAN+rVV10 supercell at one k-point, searched from several starting structures in PBEsol, corrected for its size, and set against HSE06's band edges", "program": "VASP 6.6.1, with our DFT code for the band edges and the permittivity, and pydefect 0.10.1 for the correction"}, "notes": ["The remaining notes are on the crystal's structure and ground state.", "The gap in r²SCAN+rVV10 is typically 20 to 30% too narrow, by our tests."], "caution": "Some of these results are doubtful; see the notes after them.", "values": {"host_band_gap_eV": 5.19, "stable_charges": [1, 0, -1], "transition_levels": [{"charges": "+1/0", "above_valence_band_eV": 0.12, "below_conduction_band_eV": 5.07}, {"charges": "0/-1", "above_valence_band_eV": 4.28, "below_conduction_band_eV": 0.9}], "formation_energy_with_fermi_level_at_valence_band_top_eV": {"+1": 2.33, "0": 2.45, "-1": 6.73}, "formation_energy_with_fermi_level_in_mid_gap_eV": 2.45, "growth_for_these_energies": {"chemical_potentials_from_elements_at_0_K_eV": {"H": -0.32}, "in_equilibrium_with": ["the phases into which the crystal would decompose, in its place", "elemental C", "solid CH₄ from the Materials Project"]}, "unpaired_electrons": {"+1": 0, "0": 1, "-1": 0}, "capture_of_a_carrier": {"charge_before": -1, "captures": "hole", "zero_phonon_line_eV": 4.28, "relaxation_energy_eV": 0.91, "mean_phonon_energy_meV": 104, "huang_rhys_factor": 8.8, "classical_barrier_to_nonradiative_capture_eV": 3.1, "emission_peak_if_radiative_eV": 3.37, "emission_width_at_300_K_eV": 0.74}}, "structure": {"cell": {"a": 9.127, "b": 9.265, "c": 9.326, "alpha": 77.93, "beta": 88.15, "gamma": 87.01}, "sites": [["N", "2i", 0.1557, 0.1174, 0.2872], ["H", "2i", 0.0147, 0.7273, 0.7645], ["H", "2i", 0.0354, 0.0973, 0.1074], ["H", "2i", 0.0495, 0.8417, 0.3757], ["H", "2i", 0.0679, 0.1418, 0.7755], ["H", "2i", 0.0656, 0.425, 0.4084], ["H", "2i", 0.095, 0.0186, 0.6566], ["H", "2i", 0.1834, 0.9656, 0.1517], ["H", "2i", 0.2819, 0.3293, 0.5671], ["H", "2i", 0.3294, 0.9665, 0.345], ["H", "2i", 0.4169, 0.0999, 0.5338], ["Al", "2i", 0.1645, 0.6328, 0.0703], ["Al", "2i", 0.3696, 0.6039, 0.6609], ["Al", "2i", 0.4375, 0.1312, 0.9062], ["C", "2i", 0.0111, 0.0802, 0.7083], ["C", "2i", 0.0818, 0.2433, 0.3018], ["C", "2i", 0.0924, 0.0235, 0.1965], ["C", "2i", 0.127, 0.3241, 0.3993], ["C", "2i", 0.248, 0.2721, 0.4848], ["C", "2i", 0.2761, 0.0675, 0.3658], ["C", "2i", 0.3238, 0.1431, 0.4667], ["P", "2i", 0.189, 0.3909, 0.8957], ["P", "2i", 0.3496, 0.8316, 0.8609], ["P", "2i", 0.3827, 0.6418, 0.321], ["O", "2i", 0.0231, 0.3726, 0.8946], ["O", "2i", 0.1951, 0.7818, 0.9244], ["O", "2i", 0.224, 0.4665, 0.0219], ["O", "2i", 0.2299, 0.4936, 0.7486], ["O", "2i", 0.2452, 0.6561, 0.2286], ["O", "2i", 0.2668, 0.2417, 0.9128], ["O", "2i", 0.3257, 0.6485, 0.4764], ["O", "2i", 0.3488, 0.9985, 0.8131], ["O", "2i", 0.3754, 0.7668, 0.7218], ["O", "2i", 0.46, 0.4904, 0.3219], ["O", "2i", 0.4623, 0.7653, 0.9767], ["O", "2i", 0.4871, 0.7647, 0.2691], ["F", "2i", 0.3957, 0.9993, 0.0807]], "relaxed_in": "r²SCAN+rVV10", "starting_structure": "a measured one from the Crystallography Open Database"}, "ground_state": {"method": "r²SCAN+rVV10", "program": "our DFT code", "energy_above_hull_meV_per_atom": 82, "magnetic_order": "none"}, "notes_on_the_results": {"notes": ["Charges from +3 to −1 were calculated, in a supercell of 74 atoms whose images lie 9.1 Å apart. There, at one mean-value k-point, away from Γ, VASP relaxed ten defect structures with PBEsol, and then, with r²SCAN+rVV10, the best at each charge that the defect held. A relaxation stops, often at its first step in the second functional, once it is predicted to gain under 4 meV more in the first or 8 meV in the second, and that gain is counted. One that runs out of steps may have up to 50 meV left. The size correction (after Kumagai and Oba) uses a static permittivity of 4.2 to 4.7 by axis. Of the ten sites that H has, only three were calculated.", "Aligned by the mean electrostatic potential, HSE06's valence-band top lies 0.84 eV below r²SCAN+rVV10's, and its conduction-band bottom 0.41 eV above r²SCAN+rVV10's, whose gap is 3.93 eV with the supercell's settings. Unless it is said below, a deep level stays put while those edges move, so its depth changes by that edge's shift.", "At a charge of +1, its nearest C (at first 1.08 Å away) moves about 0.2 Å outwards. At a charge of 0, with one unpaired electron and 71% of the atoms' spin on one C, its nearest C (at first 1.08 Å away) moves by under 0.05 Å on average. At a charge of −1, its nearest C (at first 1.08 Å away) moves about 0.15 Å inwards.", "By these energies the crystal can't form from F₂, H₂, N₂ and O₂ at 1000 K and 1 bar (−1.09 eV for F, −0.71 eV for H, −1.03 eV for N and −1.10 eV for O), so, of the growths that its competing phases allow, the one that needs the least of those gases is taken, whether or not it is the best. These energies put the crystal 82 meV per atom above its competing phases of other formulas, so it is taken as level with them, which narrows the chemical potentials' range or fixes them.", "At a charge of −1 the defect can capture a hole from the valence-band top, which frees 4.28 eV. The atoms then move, by 1.5 amu^½ Å in mass-weighted distance, and give 0.91 eV to phonons, so the emission peaks at 3.37 eV. Of that relaxation, 0.38 eV is the correction for the cell's size, mostly for the ions' polarisation beyond it. The motion and its forces are only those within the cell. By the forces that set off that motion, the phonons' mean energy is 104 meV, and so the Huang–Rhys factor is 8.8. That makes the band 0.73 eV wide at half its height in the cold, and 0.74 eV at 300 K. The two states' parabolas cross 3.1 eV up, which is the classical barrier to capture without light. Any error in HSE06's gap passes into these energies. Stiff modes rule the phonons' mean energy, so the Huang–Rhys factor is a lower bound. The hole is taken from its band's edge, though by this method it first traps itself in this crystal, by 1.27 eV, which would lower the zero-phonon line by as much. In our tests in GaN, this method's emission peaks were 0.15 to 0.9 eV too low.", "It didn't settle on every site, so a lower one may have been missed.", "No growth is in equilibrium with so unstable a crystal. Its own atoms' chemical potentials are on average 0.08 eV higher than those that are used, and one element's may be many times that, which would shift the formation energies, but not the levels.", "The level (+1/0) lies inside r²SCAN's own valence band, and would leave the gap if it moved with that edge to HSE06's. By this method, the last hole at a charge of +1 is bound hardly more deeply, if at all, than one that traps itself in the perfect crystal, which gains 1.27 eV with its self-interaction avoided. So it may belong or pass to the host, and that charge may not be stable. HSE06 often makes so wide a gap too narrow, by a few tenths of an eV or, in the widest, by over 2 eV, so levels may lie further from one edge or both than is given, and one just inside the true gap may be missed. The edges' error also passes into the formation energies of charged states, and of those with a shallow or localised carrier."], "on_the_method": {"known_error": "This sort of defect wasn't checked systematically, but donors' levels deeper than 0.1 eV were 0.4 eV from measured ones on average, and anion vacancies' 0.6 eV; formation energies were 0.5 eV off for Schottky and Frenkel pairs, nearly all in halides, and a like calculation of neutral oxygen vacancies was 0.8 eV off."}}, "run_times": {"this_property": ["Our DFT code, r²SCAN single point, 2 runs (74 atoms): 9 s (18 k-points) and 24 s (60 k-points) on 16 vCPUs (AMD EPYC).", "Our DFT code, r²SCAN single point with band energies, 3 runs (74 atoms): from 19 s (36 k-points, bands at 4 k-points) to 49 s (18 k-points, bands at 69 k-points) on 16 vCPUs (AMD EPYC), summing to 99 s.", "Our DFT code, HSE06 single point with band energies (74 atoms, 8 k-points, bands at 2 k-points): 6.3 min on 32 vCPUs (Intel Xeon).", "Our DFT code, r²SCAN DFPT Γ-point phonons, permittivity and Born charges with their ground state (74 atoms, 18 k-points, further k-points of its own for the field's response): 4.2 min on 16 vCPUs (AMD EPYC).", "pydefect, finite-size charge corrections, 10 runs: 2 to 3 s each on 4 vCPUs, summing to 26 s.", "Its runs, timed or not, include those on the perfect crystal, and any on an element, but not those behind its hull of competing phases."]}}